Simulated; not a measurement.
{"formula": "Ba2ScO3F", "space_group": "I4mm", "property": "point defect", "of": {"defect": "Cl on O's site", "site": ["O", "2a", 0, 0, 0.4764]}, "method": {"name": "HSE06 supercell at one k-point, with the atoms held where r²SCAN left them after a search in PBEsol, and corrected for its size", "program": "VASP 6.6.1, with our DFT code for the band gap and the permittivities, and pydefect 0.10.1 for the correction"}, "notes": ["Only the nearest neighbours are listed, so longer bonds may be left out.", "The remaining notes are on the crystal's structure and ground state.", "The gap in r²SCAN is typically 20 to 30% too narrow, by our tests."], "caution": "Some of these results are doubtful; see the notes after them.", "values": {"host_band_gap_eV": 5.04, "stable_charges": [1, 0], "further_charges_may_be_stable": true, "transition_levels": [{"charges": "+1/0", "above_valence_band_eV": 5.01, "below_conduction_band_eV": 0.02, "kind": "shallow donor"}]}, "structure": {"cell": {"a": 4.148, "c": 13.523}, "sites": [["Ba", "2a", 0, 0, 0], ["Ba", "2a", 0, 0, 0.275], ["Sc", "2a", 0, 0, 0.6258], ["O", "2a", 0, 0, 0.4764], ["O", "4b", 0, 0.5, 0.1447], ["F", "2a", 0, 0, 0.8036]], "relaxed_in": "r²SCAN", "starting_structure": "a calculated one from the Materials Project"}, "ground_state": {"method": "r²SCAN", "program": "our DFT code", "energy_above_hull_meV_per_atom": 0, "magnetic_order": "none"}, "notes_on_the_results": {"notes": ["Charges from +1 to −1 were calculated, in a supercell of 63 atoms whose images lie 11.1 Å apart. There, at one mean-value k-point, away from Γ, VASP relaxed eight defect structures with PBEsol, and then, with r²SCAN, the best at each charge that the defect held. A relaxation stops, often at its first step in the second functional, once it is predicted to gain under 4 meV more in the first or 8 meV in the second, and that gain is counted. One that runs out of steps may have up to 50 meV left. The size correction (after Kumagai and Oba) uses a static permittivity of 12 to 21 by axis. Of two sites it is on the one that is lowest at a charge of +1, by 1.60 eV in PBEsol. Its other charges were started only there, and on another site its levels may differ.", "VASP then ran HSE06 on two of the defect's structures and on the perfect cell, with the atoms held. Those are the states that were stable in r²SCAN or might become so, and the hybrid hasn't tested any other charge. The valence-band top is the perfect cell's highest level, moved by r²SCAN's step from its k-point to the true top, and the gap of 5.0 eV is HSE06's by our DFT code.", "As the Fermi level rises through the gap, the defect's charge goes from +1 to 0. (+1/0) is shallow: no deeper state of its electron was found, and a hydrogen-like model with a calculated band mass of 0.53 free-electron masses binds it by roughly 0.024 eV. No negative state was found to be stable in the gap (but no starting structure put a second electron into the first one's distortion).", "Counting from the valence-band top, the study from r²SCAN's energies, in the same gap, has (+1/0) at 4.80 eV. That study's energy at a charge of 0 isn't plain r²SCAN's, whose self-interaction tends to spread a carrier. The trapped electron's energy is taken from its orbital, as calculated in the same structure without that carrier.", "At a charge of +1, it has 1 Sc at 2.52 Å and 5 Ba at 2.87 to 3.10 Å, where O had 1 Sc at 2.02 Å and 5 Ba at 2.72 to 2.95 Å.", "At a charge of −1 the extra electrons spread widely from each of the search's usual starting structures that settled in PBEsol, whose conduction band lies too low. So two distorted starting structures were relaxed again at a k-point where that band lies 0.06 eV higher. None gave a settled structure with those electrons localised in the gap. A DX centre isn't ruled out.", "A shallow level's depth isn't the hybrid's own, since the model takes its mass and permittivity from the study in r²SCAN. HSE06 often makes so wide a gap too narrow, by a few tenths of an eV or, in the widest, by over 2 eV, so levels may lie further from one edge or both than is given, and one just inside the true gap may be missed.", "Another form of this crystal is 4 meV per atom lower, so this one may be unstable to a distortion that this supercell can't hold."], "on_the_method": {"known_error": "Twenty donors' levels were 0.13 eV from measured ones on average, but the eight deeper than 0.1 eV were 0.3 off and the worst 1.2."}}, "run_times": {"this_property": ["Our DFT code, r²SCAN single point (7 atoms, 72 k-points): 5 s on 4 vCPUs (Intel Xeon).", "Our DFT code, HSE06 single point with band energies (7 atoms, 75 k-points, bands at 2 k-points): 17 s on 16 vCPUs (Intel Xeon).", "Our DFT code, r²SCAN single point with band energies (7 atoms, 147 k-points, bands at 4 k-points): 5 s on 4 vCPUs (Intel Xeon).", "Our DFT code, r²SCAN DFPT Γ-point phonons, permittivity and Born charges with their ground state (7 atoms, 72 k-points, further k-points of its own for the field's response): 31 s on 4 vCPUs (AMD EPYC).", "pydefect, finite-size charge corrections, 11 runs: 2 to 3 s each on 4 vCPUs, summing to 26 s.", "Its runs, timed or not, include those on the perfect crystal, and the semilocal search for the defect's structures."]}}